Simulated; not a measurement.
{"material": "amorphous SiO₂/largely crystalline HfO₂ with an oxide layer of Ce, at 10.9×10¹⁴ cations/cm²", "family": "thinner and thicker dipole layers between amorphous silica and largely crystalline hafnia", "design": {"dopant": "Ce", "codopant": null, "share": 50, "cations": 12}, "added_cations_1e14_per_cm2": {"Ce": 10.88}, "method": "Learned potentials made this structure. NEP89 quenched the two films, and PET-MAD relaxed them, and then, with every mass set to 25 u, melted the middle of the stack at 5000 K, held it at 3200 K for 4.5 ps, cooled it to 1400 K in 9 ps and then to 100 K, and relaxed it. r²SCAN at 500 eV (PAW, Γ point, dipole correction) then relaxed it for up to 12 steps, towards 0.12 eV/Å. Atoms tagged 0 stayed where the potentials put them, and those tagged 2 moved as one body. The undoped stacks' and crystalline oxides' values were calculated beforehand in the DFT code, with the same PAW files. A threshold shift is the vacuum step of a blank, which is the same stack with a layer of HfO₂, less this stack's. The blank's layer has as many cations as this one. What HSE06 adds to the blank is taken from a blank with eight. No cell was tested for whether bonds still join the silica to the hafnia.", "check_against_measurements": "At this dose the method failed its check. With La, Al and Y, mean shifts from the blank were 0.37 V off, where predicting no shift gives 0.29, though the three came out in the measured order. From the stack with no layer, which wasn't the check's zero, they were 0.20 V off. The measured values were interpolated or scaled from other doses, and the other elements and quantities are unchecked at this one. No measured shift was compared for Ce.", "limits": "There is no silicon channel, gate metal or fixed charge, and the layer was put at the interface by hand. The potentials have no explicit long-range electrostatics. PET-MAD's energies favour large dipoles more than r²SCAN's do, so it probably exaggerates differences between layers. The slab's free faces can set its gap. The melt's height is fixed by an assumed volume for each oxide, which the added thickness mostly repeats.", "note": "This is one small glass. Its step scatters from glass to glass by 0.6 to 1.2 V, depending on the layer, so only the mean of many is a prediction. A state's shares are as the DFT code divides it among the atoms, and another division would give other shares.", "zero_of_the_shifts": "The blank only adds HfO₂ to HfO₂, which should shift nothing, yet its vacuum step lies 0.41 ± 0.05 V from that of the stack with no layer, for an unknown cause. So the zero of these shifts is unsure by about that much, and those from the blank were mostly more negative than the measured ones.", "threshold_shift_of_all_cells_V": {"mean": -0.742, "standard_error": 0.063, "cells": 125, "mean_from_the_stack_with_no_layer": -0.341}, "r2SCAN": {"vacuum_step_hafnia_less_silica_eV": -0.938, "slab_gap_eV": 0.855, "highest_filled_state_shares": {"O": 0.96, "Si": 0.0, "Hf": 0.04, "Ce": 0.0}, "lowest_empty_state_shares": {"O": 0.03, "Si": 0.0, "Hf": 0.0, "Ce": 0.97}, "threshold_shift_V": -0.893, "largest_force_left_eV_per_angstrom": 0.103, "dopants": {"Ce": {"effective_coordination_number": 5.15, "oxygen_bond_angstrom": 2.246, "share_of_its_oxygens_on_Si": 0.39, "share_of_its_oxygens_on_Hf": 0.5}}, "Si_O_Si_bridges": 38, "oxygens_on_one_Si": 20, "O_O_bonds": 0}, "structure_from_the_learned_potentials": {"cell_angstrom": [10.5, 10.5, 31.0], "elements": "O Si O Si O O O Si Si Si Si O O O O O O O Si O O O O O O O O Si Si O O O Si Si Si Si O O O O O Si O Si Si O O Si O O O Si Si Si O O Si O O O O O O O O O O Si Si O O Si O O O Hf Hf O O O O Hf Hf O O Hf O O O Hf Hf O Hf O O O O O O Hf Hf Hf O Hf Hf O O O O O O O O O Hf Hf Hf O O O O Hf Hf O O O Hf O O Hf O Hf Hf O Hf O O O O Hf O O O O Ce O O O O Ce O O O O O O O O Ce O O O O Ce Ce Ce O O Ce Ce O O O Ce O O O Ce Ce Ce", "tags": "000111001000100001110011001000101100001100001110000111111100111110111110122111221122221221111121112222111211111111122221222222111121212122122222111111111111111111111111111111111111", "positions_angstrom": [[5.39, 8.342, 5.754], [2.246, 3.444, 5.838], [2.34, 6.485, 7.822], [1.121, 6.794, 15.356], [9.106, 5.169, 10.553], [10.266, 7.442, 16.014], [1.194, 2.421, 5.121], [0.856, 8.887, 6.337], [7.881, 4.242, 10.004], [4.861, 2.137, 6.453], [2.404, 6.354, 6.193], [0.125, 1.775, 7.446], [9.624, 9.701, 10.386], [1.341, 10.381, 5.899], [5.27, 7.155, 8.07], [6.27, 3.005, 6.465], [5.158, 4.375, 8.313], [3.42, 3.811, 10.024], [2.972, 4.872, 11.161], [4.566, 9.764, 14.766], [3.773, 2.955, 5.546], [7.704, 4.504, 8.349], [1.946, 5.855, 16.416], [10.457, 3.65, 12.965], [3.962, 6.274, 5.825], [1.108, 8.76, 7.934], [2.512, 8.011, 10.029], [6.443, 4.4, 7.318], [5.823, 9.786, 6.368], [7.312, 9.922, 5.779], [7.191, 0.161, 10.091], [1.628, 7.661, 5.598], [10.014, 1.26, 14.17], [9.729, 9.795, 12.032], [0.986, 2.712, 8.426], [5.941, 8.342, 8.926], [6.418, 5.698, 6.326], [5.719, 9.681, 7.997], [1.053, 7.724, 18.508], [0.542, 9.073, 12.597], [4.353, 1.982, 8.004], [0.433, 1.247, 5.942], [5.031, 0.62, 5.895], [8.786, 10.09, 6.332], [3.777, 7.851, 11.046], [5.169, 8.354, 10.339], [5.306, 3.183, 14.291], [1.553, 7.498, 8.836], [9.752, 8.802, 6.069], [9.444, 0.815, 5.48], [1.853, 4.984, 5.503], [10.082, 4.797, 14.046], [0.091, 5.243, 9.955], [5.469, 10.435, 15.949], [8.232, 9.384, 12.534], [6.341, 9.663, 17.123], [6.927, 1.649, 10.643], [8.16, 2.612, 10.159], [0.121, 3.906, 9.073], [8.699, 10.322, 7.947], [7.547, 8.297, 9.214], [6.74, 4.469, 11.13], [0.781, 5.918, 14.008], [0.231, 6.709, 9.301], [1.454, 1.919, 9.761], [2.088, 3.343, 7.437], [2.656, 0.765, 12.378], [8.339, 9.731, 9.403], [4.585, 3.107, 9.149], [8.57, 5.321, 13.666], [6.769, 1.49, 12.254], [5.295, 6.881, 6.468], [6.254, 7.491, 22.294], [7.755, 0.522, 25.875], [7.427, 9.272, 24.062], [7.057, 4.109, 19.564], [1.907, 3.945, 20.411], [3.945, 7.783, 21.274], [10.196, 0.527, 25.824], [4.898, 9.279, 23.866], [7.678, 7.228, 17.236], [8.902, 3.108, 16.62], [1.065, 4.022, 24.35], [2.504, 4.021, 25.877], [4.945, 7.527, 25.824], [8.901, 5.772, 25.451], [5.372, 4.118, 18.051], [7.755, 4.022, 25.879], [2.178, 2.272, 24.063], [5.091, 2.11, 21.717], [2.151, 9.372, 17.968], [6.764, 0.361, 14.984], [5.616, 2.966, 16.424], [9.849, 10.31, 14.872], [2.505, 0.521, 25.877], [5.777, 5.636, 13.624], [0.897, 7.261, 22.043], [3.264, 2.567, 21.003], [7.427, 2.274, 24.063], [3.65, 5.772, 25.452], [3.65, 9.271, 25.45], [6.315, 4.024, 24.352], [8.553, 4.438, 18.221], [2.126, 7.25, 20.416], [2.136, 0.725, 20.694], [2.177, 9.272, 24.062], [5.8, 4.038, 22.155], [6.183, 9.227, 19.91], [3.928, 0.26, 21.492], [6.228, 2.315, 20.061], [0.008, 2.104, 17.153], [8.61, 3.912, 21.048], [0.66, 4.016, 22.172], [2.303, 0.799, 18.606], [9.917, 2.251, 21.698], [1.064, 0.522, 24.351], [8.901, 2.273, 25.452], [10.196, 4.028, 25.821], [10.15, 2.28, 23.867], [0.843, 0.742, 22.22], [7.756, 7.522, 25.876], [1.065, 7.523, 24.349], [8.9, 9.272, 25.451], [2.505, 7.521, 25.875], [10.149, 9.282, 23.865], [10.148, 5.781, 23.865], [5.28, 9.25, 21.735], [1.916, 10.322, 16.211], [2.057, 9.288, 20.113], [3.503, 5.137, 17.556], [2.177, 5.771, 24.062], [4.991, 5.935, 21.712], [6.314, 7.522, 24.351], [6.13, 5.81, 20.032], [6.314, 0.522, 24.35], [4.927, 6.083, 16.172], [7.428, 5.772, 24.065], [10.196, 7.528, 25.821], [6.292, 0.524, 22.257], [3.65, 2.272, 25.453], [4.9, 2.278, 23.868], [4.945, 4.027, 25.823], [4.946, 0.524, 25.823], [4.898, 5.781, 23.867], [1.998, 1.951, 16.748], [3.995, 8.901, 17.718], [1.087, 1.674, 14.364], [7.204, 4.065, 15.687], [2.259, 7.818, 14.843], [5.565, 7.735, 18.374], [4.667, 1.19, 16.59], [8.979, 9.944, 17.996], [8.752, 1.01, 20.663], [3.818, 6.228, 11.331], [5.53, 2.267, 10.136], [2.382, 3.751, 18.452], [7.283, 2.1, 17.483], [0.712, 2.295, 20.199], [7.134, 6.256, 15.308], [3.122, 5.385, 21.201], [8.912, 6.812, 19.923], [3.584, 3.653, 16.031], [3.036, 4.043, 12.553], [6.246, 9.737, 13.123], [9.708, 5.862, 21.623], [8.499, 9.295, 16.117], [3.597, 6.601, 18.877], [3.831, 8.664, 12.42], [2.282, 9.704, 13.86], [9.885, 6.405, 18.129], [9.912, 0.915, 12.508], [7.043, 8.225, 14.588], [1.383, 5.129, 10.939], [7.038, 3.618, 13.196], [9.963, 4.569, 15.685], [8.85, 2.258, 14.678], [0.741, 5.59, 19.902], [7.492, 0.474, 19.177], [1.421, 2.282, 11.94], [3.922, 5.116, 14.32]]}, "structure_after_r2SCAN": {"cell_angstrom": [10.5, 10.5, 31.0], "elements": "O Si O Si O O O Si Si Si Si O O O O O O O Si O O O O O O O O Si Si O O O Si Si Si Si O O O O O Si O Si Si O O Si O O O Si Si Si O O Si O O O O O O O O O O Si Si O O Si O O O Hf Hf O O O O Hf Hf O O Hf O O O Hf Hf O Hf O O O O O O Hf Hf Hf O Hf Hf O O O O O O O O O Hf Hf Hf O O O O Hf Hf O O O Hf O O Hf O Hf Hf O Hf O O O O Hf O O O O Ce O O O O Ce O O O O O O O O Ce O O O O Ce Ce Ce O O Ce Ce O O O Ce O O O Ce Ce Ce", "tags": "000111001000100001110011001000101100001100001110000111111100111110111110122111221122221221111121112222111211111111122221222222111121212122122222111111111111111111111111111111111111", "positions_angstrom": [[5.39, 8.342, 5.754], [2.246, 3.444, 5.838], [2.34, 6.485, 7.822], [0.962, 6.701, 15.293], [9.088, 5.164, 10.555], [10.127, 7.376, 15.959], [1.194, 2.421, 5.121], [0.856, 8.887, 6.337], [7.861, 4.245, 10.002], [4.861, 2.137, 6.453], [2.404, 6.354, 6.193], [0.125, 1.775, 7.446], [9.615, 9.648, 10.362], [1.341, 10.381, 5.899], [5.27, 7.155, 8.07], [6.27, 3.005, 6.465], [5.158, 4.375, 8.313], [3.406, 3.789, 10.016], [2.937, 4.847, 11.138], [4.416, 9.572, 14.773], [3.773, 2.955, 5.546], [7.704, 4.504, 8.349], [1.796, 5.72, 16.309], [10.366, 3.57, 12.941], [3.962, 6.274, 5.825], [1.108, 8.76, 7.934], [2.51, 8.014, 10.026], [6.443, 4.4, 7.318], [5.823, 9.786, 6.368], [7.312, 9.922, 5.779], [7.19, 0.15, 10.045], [1.628, 7.661, 5.598], [9.836, 1.234, 14.096], [9.642, 9.74, 12.004], [0.986, 2.712, 8.426], [5.941, 8.342, 8.926], [6.418, 5.698, 6.326], [5.719, 9.681, 7.997], [0.881, 7.562, 18.408], [0.439, 9.024, 12.613], [4.353, 1.982, 8.004], [0.433, 1.247, 5.942], [5.031, 0.62, 5.895], [8.786, 10.09, 6.332], [3.774, 7.815, 11.026], [5.17, 8.347, 10.346], [5.079, 3.101, 14.234], [1.553, 7.498, 8.836], [9.752, 8.802, 6.069], [9.444, 0.815, 5.48], [1.853, 4.984, 5.503], [9.909, 4.693, 14.013], [0.068, 5.246, 9.948], [5.277, 10.308, 15.936], [8.134, 9.317, 12.452], [6.177, 9.541, 17.083], [6.916, 1.617, 10.621], [8.139, 2.615, 10.197], [0.121, 3.906, 9.073], [8.699, 10.322, 7.947], [7.545, 8.273, 9.198], [6.688, 4.481, 11.091], [0.57, 5.845, 13.95], [0.222, 6.712, 9.294], [1.455, 1.902, 9.749], [2.088, 3.343, 7.437], [2.609, 0.767, 12.483], [8.335, 9.704, 9.38], [4.584, 3.106, 9.142], [8.395, 5.199, 13.63], [6.711, 1.417, 12.224], [5.295, 6.881, 6.468], [5.97, 7.341, 22.2], [7.468, 0.367, 25.786], [7.14, 9.117, 23.972], [6.809, 3.97, 19.526], [1.612, 3.788, 20.35], [3.646, 7.624, 21.243], [9.909, 0.372, 25.735], [4.612, 9.123, 23.776], [7.504, 7.098, 17.13], [8.653, 3.001, 16.551], [0.778, 3.867, 24.261], [2.218, 3.865, 25.788], [4.659, 7.371, 25.734], [8.614, 5.617, 25.361], [5.137, 3.982, 17.974], [7.468, 3.867, 25.79], [1.891, 2.117, 23.974], [4.804, 1.956, 21.636], [1.972, 9.232, 17.892], [6.533, 0.321, 14.951], [5.394, 2.839, 16.337], [9.592, 10.301, 14.806], [2.218, 0.366, 25.787], [5.591, 5.568, 13.606], [0.633, 7.117, 21.95], [2.986, 2.419, 20.893], [7.14, 2.118, 23.974], [3.363, 5.616, 25.362], [3.364, 9.115, 25.361], [6.028, 3.868, 24.263], [8.298, 4.301, 18.152], [1.86, 7.102, 20.349], [1.863, 0.58, 20.601], [1.89, 9.117, 23.973], [5.52, 3.885, 22.046], [5.891, 9.068, 19.828], [3.636, 0.121, 21.425], [5.963, 2.168, 19.963], [-0.289, 1.918, 17.06], [8.333, 3.791, 20.971], [0.377, 3.867, 22.082], [2.07, 0.669, 18.51], [9.658, 2.092, 21.629], [0.777, 0.367, 24.262], [8.614, 2.117, 25.363], [9.909, 3.872, 25.732], [9.863, 2.124, 23.777], [0.562, 0.591, 22.119], [7.469, 7.367, 25.787], [0.778, 7.367, 24.259], [8.614, 9.117, 25.362], [2.218, 7.365, 25.786], [9.862, 9.126, 23.776], [9.862, 5.626, 23.776], [4.976, 9.101, 21.676], [1.715, 10.169, 16.124], [1.826, 9.144, 20.014], [3.291, 4.978, 17.545], [1.89, 5.615, 23.973], [4.719, 5.786, 21.637], [6.028, 7.367, 24.262], [5.893, 5.676, 19.958], [6.027, 0.366, 24.261], [4.74, 5.983, 16.143], [7.141, 5.616, 23.975], [9.909, 7.372, 25.732], [6.003, 0.368, 22.152], [3.363, 2.116, 25.363], [4.613, 2.122, 23.779], [4.658, 3.871, 25.734], [4.659, 0.368, 25.734], [4.612, 5.625, 23.778], [1.733, 1.839, 16.676], [3.819, 8.806, 17.624], [0.9, 1.62, 14.379], [6.977, 3.961, 15.62], [2.155, 7.644, 14.74], [5.375, 7.583, 18.311], [4.446, 1.059, 16.544], [8.749, 9.795, 18.014], [8.447, 0.888, 20.624], [3.807, 6.19, 11.288], [5.522, 2.261, 10.134], [2.088, 3.647, 18.369], [7.061, 1.936, 17.368], [0.423, 2.139, 20.102], [6.946, 6.167, 15.227], [2.859, 5.235, 21.055], [8.656, 6.709, 19.818], [3.368, 3.55, 15.978], [2.952, 4.028, 12.538], [6.142, 9.673, 13.097], [9.426, 5.735, 21.556], [8.356, 9.209, 16.102], [3.436, 6.502, 18.788], [3.797, 8.61, 12.41], [2.187, 9.615, 13.859], [9.653, 6.274, 18.062], [9.812, 0.868, 12.444], [6.963, 8.192, 14.542], [1.358, 5.13, 10.932], [6.817, 3.548, 13.139], [9.79, 4.461, 15.656], [8.652, 2.239, 14.548], [0.451, 5.449, 19.827], [7.199, 0.337, 19.135], [1.353, 2.235, 11.915], [3.685, 5.114, 14.343]]}, "run_times": ["melt and quench of 2 cells with the learned potential PET-MAD, 64 runs (180 atoms): 2,544 to 5,465 s each on 4 vCPUs (AMD EPYC, Intel Xeon).", "r²SCAN relaxation, 127 runs (180 atoms): 558 to 12,392 s each on 16 vCPUs (AMD EPYC, Intel Xeon).", "HSE06 single point, 4 runs (180 atoms): 775 to 987 s each on 16 vCPUs (AMD EPYC, Intel Xeon)."]}